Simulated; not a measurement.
{"formula": "Cu3SnSe2S2", "space_group": "C2", "property": "Bader charges", "method": {"name": "r²SCAN, with Bader's analysis of the density", "program": "our DFT code", "known_error": "In our tests on over 100 crystals, our DFT code's and VASP's mean charges of an element differed by 0.01 e in the median, and by about 0.3 e at most, in perchlorates, where our DFT code's match a calculation with all the electrons."}, "notes": ["A Bader charge is not an oxidation state: in a salt it's usually smaller, and in an alloy it also counts how the atoms share the space.", "Our own script averages the atoms' charges, and gives any maximum of the density on a bond between two like atoms of a non-metal or metalloid to those atoms.", "Electrons between the atoms, as in an electride, count as an atom's unless the density has a maximum there.", "The values leave out spin–orbit coupling."], "structure": {"cell": {"a": 12.319, "b": 5.474, "c": 5.483, "beta": 116.32}, "sites": [["Cu", "2a", 0, 0, 0], ["Cu", "4c", 0.2498, 0.0248, 0.7245], ["Sn", "2b", 0, 0.5315, 0.5], ["Se", "4c", 0.1338, 0.2566, 0.8998], ["S", "4c", 0.1303, 0.785, 0.3681]], "relaxed_in": "r²SCAN", "starting_structure": "a calculated one from the Open Quantum Materials Database"}, "values": {"mean_charges_e": {"Cu": 0.52, "Sn": 1.35, "Se": -0.64, "S": -0.82}, "mean_basin_volumes_Å3": {"Cu": 14.1, "Sn": 20.1, "Se": 27.6, "S": 24.0}}, "ground_state": {"method": "r²SCAN", "program": "our DFT code", "energy_above_hull_meV_per_atom": 3, "magnetic_order": "none"}, "run_times": {"this_property": ["Our DFT code, r²SCAN single point with Bader charges (8 atoms, 567 k-points): 27 s on 16 vCPUs (AMD EPYC)."]}}